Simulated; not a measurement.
{"step": "CHCCC* → CCCC* + H*", "face": "Ru(10-15)", "about": "Part of a network of reactions for the thermal atomic layer deposition of Ru on itself. The slab was cut from the crystal at rev-vdW-DF2's lattice (a = 2.711, c = 4.276 Å), and is 7.2 Å thick, with its lowest 50% of atoms held. It has narrow (0001) terraces, between steps of both close-packed sorts. In rev-vdW-DF2's tests of this slab with Cl, CO and an adatom, a finer k-mesh than the energies' moved an energy of adsorption by up to 0.01 eV (0.6%), a wider cell (where the site was the same) by 0.01 eV (0.6%), and more held layers by 0.13 eV (7.0%), where the percentages are of those energies' mean size.", "method": "Plane-wave PAW DFT in our DFT code. rev-vdW-DF2 made the structures and vibrations, from starts that learned potentials proposed, and r²SCAN+rVV10, optB88-vdW and RPBE are single points on those structures. optB88-vdW is close kin to rev-vdW-DF2, so their agreement shows little, and RPBE has no dispersion, so it binds large fragments too weakly. A star marks what is adsorbed. Each fragment is alone in its cell on a clean face, where a film that grows is crowded and rough. Energies are electronic, with no zero-point energy unless they say so. The slab is Ru80, with its lowest 40 atoms held, in a cell of 1.35 nm² by 22.5 Å, with a dipole correction. Its k-mesh is 2×2 shifted for structures and 3×3 for energies, which are extrapolated from a Gaussian smearing of 0.2 eV. Each energy had a search for lower electronic states. rev-vdW-DF2's also tested for a magnet, and the other methods have spin only where it found one. Wavenumbers are with the slab held still, so by the reduced mass the stretch of a bond to one of its atoms is too low, by up to about half where that atom is much the lighter. Reactants and products are each at their lowest found, and apart, from runs that aren't among those timed here. Atoms count as bonded within 1.22 times the sum of their covalent radii plus 0.1 Å, and hollows of different stacking aren't told apart.", "search": "The learned potential PET-MAD began 18 scans and 40 guesses with the bonds half made, and refined the lowest, which it also tried at 24 other places. Another learned potential climbed from 32 copies of the lowest tops. DFT tried 1 of the lowest paths, and a lower one may exist. Moves between sites and conformers are taken to be faster than the step. One calculator jumped between all these structures, which is the likely cause of any warning on its trajectory's energy.", "known_errors": ["Against 15 barriers of small molecules on Ru, Rh, Ir and NiAl, derived from measurements (three are those of functionals that match molecular beams, one of them RPBE), the mean absolute error was 0.41 eV (46% of the mean size) in rev-vdW-DF2, 0.50 (55%) in r²SCAN+rVV10, 0.35 (39%) in optB88-vdW and 0.16 (18%) in RPBE. On average rev-vdW-DF2 put the 7 from the gas 0.56 eV (77%) too low, the 5 splittings on the surface 0.29 eV (31%) too low and the 3 recombinations 0.28 eV (22%) too high. In rev-vdW-DF2, 29 differences between them of over 0.2 eV (0.87 on average) were 58% off, and 86% had the right sign. So rev-vdW-DF2 missed our pass mark (0.2 eV and 25%, with differences under 50% off and 85% right in sign). RPBE met it. Trends between faces are barely tested. No measured case had a halogen, a precursor or a large ligand, or was on Mo or a silicide.", "A random 162 steps were searched again on PET-MAD alone, about three times as hard and from another seed. In rev-vdW-DF2 its top was over 0.1 eV lower (about 14% of a typical barrier) in 24, and that much higher in 11. Only 10 of the lower ones were converged saddles that lead to the products, and those were at most 0.5 eV lower.", "As a test of the program alone, VASP made r²SCAN+rVV10 single points on the same structures for 1099 steps of smaller fragments without spin. Its barriers differed from our DFT code's by a mean 0.004 eV (0.6% of their mean size), and by at most 0.03."], "outcome": "The top is a saddle that was converged on DFT's forces, with a negative curvature along its mode. DFT relaxations from its two sides gave the structures before and after it. Those could stop at 0.05 eV/Å, so either may be a shelf and no true minimum.", "top_above_the_reactants_eV": {"rev-vdW-DF2": 0.62, "r²SCAN+rVV10": 0.64, "optB88-vdW": 0.74, "RPBE": 0.79, "range": "0.17 eV, 24% of their mean size (0.12 eV without RPBE)"}, "reaction_energy_eV": {"rev-vdW-DF2": -0.17, "r²SCAN+rVV10": -0.23, "optB88-vdW": -0.07, "RPBE": -0.01, "range": "0.22 eV, 183% of their mean size (0.16 eV without RPBE)", "signs": "too near zero to tell"}, "rates": {"about": "By transition-state theory, at kT/h over the highest in free energy of the top and the two sides, with no tunnelling, diffusion or count of equivalent paths. Where two fragments meet, a constant is per site, and is to be multiplied by both coverages. The adsorbate's atoms vibrate harmonically on a rigid slab, with imaginary modes and those under 50 cm⁻¹ raised to that, which understates the entropy of what is loosely bound.", "°C": [200, 300, 400], "forward": {"rev-vdW-DF2_zero_point_change_to_the_top_eV": -0.15, "rev-vdW-DF2_prefactor_over_the_top_at_300_°C_per_s": "4.4e+12", "log10_rate_constant_per_s": {"rev-vdW-DF2": [7.5, 8.5, 9.1], "r²SCAN+rVV10": [7.4, 8.3, 9.0], "optB88-vdW": [6.2, 7.4, 8.2], "RPBE": [5.7, 7.0, 7.8], "range": [1.8, 1.5, 1.3], "range_without_RPBE": [1.3, 1.1, 0.9]}}, "backward": {"rev-vdW-DF2_zero_point_change_to_the_top_eV": -0.03, "rev-vdW-DF2_prefactor_over_the_top_at_300_°C_per_s": "9.9e+12", "log10_rate_constant_per_s": {"rev-vdW-DF2": [4.9, 6.3, 7.4], "r²SCAN+rVV10": [4.0, 5.7, 6.8], "optB88-vdW": [4.7, 6.2, 7.2], "RPBE": [4.7, 6.2, 7.2], "range": [0.9, 0.6, 0.6], "range_without_RPBE": [0.9, 0.6, 0.6]}}}, "in_rev-vdW-DF2": {"apart": {"CHCCC*": "C to 4 Ru; C to 2 Ru (×3)", "CCCC*": "C to 4 Ru (×2); C to 2 Ru (×2)", "H*": "H to 2 Ru"}, "along_the_path": {"before": {"eV_against_the_top_on_the_structures_mesh": -0.46, "parting_C4–H5_Å": 1.11, "bonded": "C to 4 Ru; C to 2 Ru (×3)"}, "top": {"eV_against_the_top_on_the_structures_mesh": 0.0, "parting_C4–H5_Å": 1.56, "bonded": "C to 4 Ru (×2); C to 2 Ru (×2); H to 1 Ru"}, "after": {"eV_against_the_top_on_the_structures_mesh": -0.82, "parting_C4–H5_Å": 3.06, "bonded": "C to 4 Ru (×2); C to 2 Ru (×2); H to 2 Ru"}}, "at_the_top": {"bonds_to_the_slab_Å": {"C1–Ru(s)": [2.07, 2.2, 2.2, 2.27], "C2–Ru(s)": [2.09, 2.15], "C3–Ru(s)": [2.1, 2.17], "C4–Ru(s)": [2.04, 2.14, 2.31, 2.36], "H5–Ru(s)": [1.7]}, "own_bonds_Å": {"C1–C2": 1.44, "C2–C3": 1.48, "C3–C4": 1.45}, "bader_charge_e": -1.47, "bader_charges_e": {"C1": -0.52, "C2": -0.23, "C3": -0.23, "C4": -0.46, "H5": -0.04}, "work_function_eV": {"clean": 4.87, "with_it": 5.02}, "d_band_centre_of_the_bonded_atoms_when_clean_eV": -1.45, "largest_move_of_a_slab_atom_Å": 0.12, "wavenumbers_cm-1": "819i 222 277 281 367 382 421 439 524 574 683 926 1074 1126 1710", "structure_Å": "C1 0.00 0.00 0.19; C2 -1.28 0.59 0.46; C3 -1.41 2.06 0.45; C4 -0.21 2.83 0.26; H5 0.00 4.11 1.13; Ru(s) -0.75 1.34 -1.49; Ru(s) -0.45 -1.37 -1.47; Ru(s) 1.49 1.59 -0.12; Ru(s) 1.76 -1.05 -0.11; Ru(s) -2.86 -0.23 -0.64; Ru(s) -3.15 2.46 -0.65; Ru(s) -1.05 4.06 -1.51; Ru(s) 1.18 4.28 -0.07"}}, "run_times": ["a search for a fragment's poses with the learned potential PET-MAD (85 atoms): 518 s on 16 vCPUs (Intel Xeon).", "a search for a step's saddles with the learned potential PET-MAD (85 atoms): 939 s on 16 vCPUs (Intel Xeon).", "rev-vdW-DF2 search for a saddle and its ends in our DFT code, with the learned potential PET-MAD choosing the steps (85 atoms): 2,510 s on 16 vCPUs (Intel Xeon).", "rev-vdW-DF2 relaxation of a slab in our DFT code (80 atoms): 45 s on 16 vCPUs (AMD EPYC).", "rev-vdW-DF2 single point on a slab in our DFT code, with a search for lower electronic states, 3 runs (80 to 85 atoms): 29 to 407 s each on 16 vCPUs (AMD EPYC).", "r²SCAN+rVV10 single point on a slab in our DFT code, with a search for lower electronic states, 2 runs (80 to 85 atoms): 156 to 339 s each on 16 vCPUs (AMD EPYC, Intel Xeon).", "optB88-vdW single point on a slab in our DFT code, with a search for lower electronic states, 2 runs (80 to 85 atoms): 54 to 137 s each on 16 vCPUs (AMD EPYC, Intel Xeon).", "RPBE single point on a slab in our DFT code, with a search for lower electronic states, 2 runs (80 to 85 atoms): 37 to 60 s each on 16 vCPUs (AMD EPYC).", "searches for saddles and their ends with a learned potential, and not DFT (85 atoms): 23 s on one shared H100.", "rev-vdW-DF2 force constants of an adsorbate by finite differences in our DFT code (85 atoms): 845 s on 16 vCPUs (AMD EPYC)."]}